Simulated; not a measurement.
{"formula": "CaGaGe", "space_group": "C2/m", "property": "plasma frequency and Fermi velocity", "method": {"name": "r²SCAN", "program": "The DFT code and BoltzTraP2 26.3.1", "known_error": "In our tests on 28 metals, its plasma frequencies missed the measured ones by 13% in the median and were mostly too high, most of all in the magnets Fe and FeSn, at 1.7 and 2.6 times the measured."}, "notes": ["BoltzTraP2 interpolated the bands from 1150 irreducible k-points. The sums over the Fermi surface are at 300 K, without spin–orbit coupling. The plasma frequency is Drude's, unscreened. All electrons are taken to have one mean free path λ, which isn't calculated. Correlations that make electrons heavier are left out."], "values": {"plasma_frequency_eV": 3.3, "rms_fermi_velocity_1e5_m_per_s": 6.32, "resistivity_times_mean_free_path_1e-16_ohm_m2": 31.1, "lowest_plasma_frequency_eV": 2.8, "highest_plasma_frequency_eV": 4.12, "resistivity_times_mean_free_path_along_best_axis_1e-16_ohm_m2": 22.6, "resistivity_times_mean_free_path_along_worst_axis_1e-16_ohm_m2": 39.9}, "structure": {"cell": {"a": 10.782, "b": 4.136, "c": 7.156, "beta": 125.83}, "sites": [["Ca", "4i", 0.0569, 0, 0.3162], ["Ga", "4i", 0.3482, 0, 0.9344], ["Ge", "4i", 0.3167, 0, 0.2773]], "relaxed_in": "r²SCAN", "starting_structure": "a calculated one from the Alexandria database"}, "ground_state": {"method": "r²SCAN", "program": "dft", "energy_above_hull_meV_per_atom": 75, "magnetic_order": "none"}, "notes_on_the_results": {"notes": ["The plasma frequency is 4.12 eV at 8° from the normal to the bc plane, 2.81 at 8° from c and 2.80 along b, with a root mean square of 3.30. On their own k-mesh, these sums have 0.23 states per eV and atom at the Fermi level.", "The resistivity times λ is 22.6 × 10⁻¹⁶ Ω m² at 7° from the normal to the bc plane, 37.0 at 7° from c and 39.9 along b, with a harmonic mean of 31.1.", "The remaining notes are on the crystal's structure and ground state.", "The crystal lies 75 meV per atom above another structure of this formula, a measured one (COD 1539877) in space group P6_3/mmc."]}, "run_times": {"this_property": ["r²SCAN single point with band energies, 5 runs (6 atoms, 360 k-points): from 5 s (bands at 176 k-points) to 18 s (bands at 1,150 k-points) on 16 vCPUs, summing to 54 s.", "BoltzTraP2, band interpolation and Boltzmann transport, 3 runs (6 atoms): from 4 s (3 bands, 176 irreducible k-points) to 7 s (4 bands, 1,150 irreducible k-points) on 4 vCPUs (AMD EPYC), summing to 17 s.", "Together these used 16 vCPU-minutes."]}}